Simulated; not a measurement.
{"formula": "BiMgVO5", "space_group": "P2_1/c", "property": "point defect", "of": {"defect": "Mg vacancy"}, "method": {"name": "r²SCAN supercell at one k-point, searched from several starting structures in PBEsol, corrected for its size, and set against HSE06's band edges", "program": "VASP 6.6.1, with our DFT code for the band edges and the permittivity, and pydefect 0.10.1 for the correction", "known_error": "This sort of defect wasn't checked systematically, but donors' levels deeper than 0.1 eV were 0.4 eV from measured ones on average, and anion vacancies' 0.6 eV, and localised holes were up to 0.8 eV too deep; formation energies were 0.5 eV off for Schottky and Frenkel pairs, nearly all in halides, and a like calculation of neutral oxygen vacancies was 0.8 eV off."}, "notes": ["Charges from +4 to −2 were calculated, in a supercell of 96 atoms whose images lie 10.4 Å apart. There, at one mean-value k-point, away from Γ, VASP relaxed 61 defect structures with PBEsol, and then, with r²SCAN, the best at each charge that the defect held. A relaxation stops, often at its first step in the second functional, once it is predicted to gain under 4 meV more in the first or 8 meV in the second, and that gain is counted. One that runs out of steps may have up to 50 meV left. The size correction (after Kumagai and Oba) uses a static permittivity of 9 to 22 by axis.", "At a charge of 0 or above, the vacancy's holes can bond the anions around it in many ways. So further starting structures brought those anions together, or moved one towards the empty site. The most promising new structures, if any, were also relaxed in r²SCAN, and count where it finds them clearly lower. A still lower one isn't ruled out.", "The remaining notes are on the crystal's structure and ground state.", "With spin–orbit coupling a gap in r²SCAN is usually too narrow, so it needn't be nearer the real one than the gap without."], "caution": "Some of these results are doubtful; see the notes after them.", "structure": {"cell": {"a": 5.31, "b": 11.605, "c": 7.847, "beta": 113.03}, "sites": [["Bi", "4e", 0.0656, 0.0947, 0.1796], ["Mg", "4e", 0.4491, 0.079, 0.8236], ["V", "4e", 0.1897, 0.6492, 0.9732], ["O", "4e", 0.1493, 0.1729, 0.6311], ["O", "4e", 0.2373, 0.0261, 0.9837], ["O", "4e", 0.2569, 0.5731, 0.1741], ["O", "4e", 0.2958, 0.5699, 0.8261], ["O", "4e", 0.3261, 0.7145, 0.5155]], "relaxed_in": "r²SCAN", "starting_structure": "a calculated one from the Materials Project"}, "values": {"host_band_gap_eV": 4.4, "stable_charges": [3, 2, -1, -2], "further_charges_may_be_stable": true, "transition_levels": [{"charges": "+3/+2", "above_valence_band_eV": 0.59, "below_conduction_band_eV": 3.81}, {"charges": "+2/-1", "above_valence_band_eV": null, "below_conduction_band_eV": null}, {"charges": "-1/-2", "above_valence_band_eV": 1.42, "below_conduction_band_eV": 2.98, "kind": "hole localised at the defect"}], "formation_energy_with_fermi_level_at_valence_band_top_eV": {"+3": 1.68, "+2": 2.26, "+1": 3.34, "0": 4.6, "-1": 5.29, "-2": 6.71}, "formation_energy_with_fermi_level_in_mid_gap_eV": 2.31, "growth_for_these_energies": {"favours_the_defect": "most", "chemical_potentials_from_elements_at_0_K_eV": {"Mg": -5.11}, "in_equilibrium_with": ["O₂ gas at 1000 K and 1 bar", "solid BiVO₄ from the Materials Project"]}, "opposite_growth": {"chemical_potentials_from_elements_at_0_K_eV": {"Mg": -3.66}, "in_equilibrium_with": ["elemental Bi", "solid MgO from the Materials Project", "solid Mg₃V₂O₈ from the Materials Project"], "adds_to_formation_energy_eV": 1.45}, "unpaired_electrons": {"+3": 1, "+2": 2, "-1": 1, "-2": 0}, "capture_of_a_carrier": {"charge_before": -1, "captures": "electron", "zero_phonon_line_eV": 2.98, "relaxation_energy_eV": 1.25, "mean_phonon_energy_meV": 49, "huang_rhys_factor": 25.8, "classical_barrier_to_nonradiative_capture_eV": 0.59, "emission_peak_if_radiative_eV": 1.72, "emission_width_at_300_K_eV": 0.68}}, "ground_state": {"method": "r²SCAN", "program": "our DFT code", "energy_above_hull_meV_per_atom": 0, "magnetic_order": "none"}, "notes_on_the_results": {"notes": ["Aligned by the mean electrostatic potential, HSE06's valence-band top lies 0.50 eV below r²SCAN's, and its conduction-band bottom 0.45 eV above r²SCAN's, whose gap is 3.44 eV with the supercell's settings. These values leave out spin–orbit coupling, which narrows the ground state's gap by 0.11 eV. Unless it is said below, a deep level stays put while those edges move, so its depth changes by that edge's shift.", "The level (+2/−1) isn't settled, since if the localised hole comes out too deep, it comes out too near the valence band. The crossing (+2/−2) doesn't depend on that, and lies 1.11 eV above the valence-band top. At the level (−1/−2) the hole is localised on a pair of O that were 2.69 Å apart. Its energy is taken from the orbital that it empties, in the distorted cell with that orbital filled, since r²SCAN would spread it out, and moves with the valence-band top from r²SCAN to HSE06.", "At a charge of −2, its 6 nearest O (at first 2.03 to 2.14 Å away) move about 0.15 Å outwards. At a charge of +2, with two unpaired electrons and 90% of the atoms' spin on two O, one O atom nearby moves 1.9 Å towards the site, and then has 1 V at 1.69 Å, while one other O atom moves 1.9 Å, and two O have formed a bond of 1.22 Å. At a charge of +3, with one unpaired electron and 84% of the atoms' spin on three O, one O atom nearby moves 2.0 Å, into the empty site, and then has 2 O at 1.36 Å, while 2 other O atoms move 1.3 to 1.8 Å. At a charge of −1 the defect has the localised hole. It is shared by two O, which close from 2.69 to 2.39 Å and hold 59% and 28% of its orbital.", "At a charge of 0 it or the atoms near it can rearrange, but the best such structure that was found misses being stable by 0.32 eV where it comes nearest: its 6 nearest O (at first 2.03 to 2.14 Å away) move by up to 0.4 Å outwards and 0.3 Å inwards, and two O have formed a bond of 1.52 Å.", "At a charge of −1 the defect can capture an electron from the conduction-band bottom, which frees 2.98 eV. The atoms then move, by 4.1 amu^½ Å in mass-weighted distance, and give 1.25 eV to phonons, so the emission peaks at 1.72 eV. Of that relaxation, 0.28 eV is the correction for the cell's size, mostly for the ions' polarisation beyond it. The motion and its forces are only those within the cell. By the forces that set off that motion, the phonons' mean energy is 49 meV, and so the Huang–Rhys factor is 26. That makes the band 0.58 eV wide at half its height in the cold, and 0.68 eV at 300 K. The two states' parabolas cross 0.59 eV up, which is the classical barrier to capture without light. Any error in HSE06's gap passes into these energies. Stiff modes rule the phonons' mean energy, so the Huang–Rhys factor is a lower bound. The electron is taken from its band's edge, though by this method it first traps itself in this crystal, by 0.79 eV, which would lower the zero-phonon line by as much. In our tests in GaN, this method's emission peaks were 0.15 to 0.9 eV too low.", "With the Fermi level at the valence-band top, Bi on Mg's site and a distant vacancy of Bi together cost 1.7 eV less, so there this vacancy may turn into such a pair. By this method a hole also traps itself in the perfect crystal, by 0.47 eV, so no more than the rest of its depth binds it to the defect.", "These numbers aren't settled, and are only for information. Counted from the valence-band top, the runs put the level (+2/−1) at 1.01 eV.", "O₂ is taken as no richer than at 1000 K and 1 bar, and all else is at 0 K. With the Fermi level less than 1.04 eV below the conduction-band bottom its energy is below zero, so it would form until it had pushed the Fermi level back.", "By this method, the last hole at a charge of +3 is bound hardly more deeply, if at all, than one that traps itself in the perfect crystal, which gains 0.47 eV with its self-interaction avoided. So it may belong or pass to the host, and that charge may not be stable. Each charge's spin was chosen at a k-point that splits degenerate levels, and in PBEsol unless another came close there, so a higher one may be the true one. Only the nearest neighbours are listed, so longer bonds may be left out. In such a compound of Bi and V, HSE06's gap may be too wide as well as too narrow, and the levels' depths err with it. The edges' error also passes into the formation energies of charged states, and of those with a shallow or localised carrier.", "The remaining notes are on the crystal's structure and ground state.", "Learned potentials relaxed some other structures of this formula and put them higher, and DFT didn't calculate them, so one may still be lower.", "The ground state's band edges weren't searched for again with spin–orbit coupling, so its gap with that may be too wide.", "Without spin–orbit coupling, a wide gap in r²SCAN of an oxide of Bi is typically within about 10% of the measured edge of absorption."]}, "run_times": {"this_property": ["Our DFT code, r²SCAN single point (32 atoms, 24 k-points): 20 s on 4 vCPUs (AMD EPYC).", "Our DFT code, HSE06 single point with band energies (32 atoms, 12 k-points, bands at 5 k-points): 3.6 min on 16 vCPUs (AMD EPYC).", "Our DFT code, r²SCAN single point with band energies (32 atoms, 48 k-points, bands at 4 k-points): 12 s on 16 vCPUs (AMD EPYC).", "Our DFT code, r²SCAN DFPT Γ-point phonons, permittivity and Born charges with their ground state (32 atoms, 24 k-points, further k-points of its own for the field's response): 99 s on 16 vCPUs (AMD EPYC).", "pydefect, finite-size charge corrections, 58 runs: 2 to 9 s each on 4 vCPUs, summing to 2.7 min.", "Its runs, timed or not, include those on the perfect crystal, and any on an element, but not those behind its hull of competing phases."]}}